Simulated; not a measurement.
{"formula": "C13H15NO4", "space_group": "P-1", "property": "band gap", "method": {"name": "HSE06, without phonons or spin–orbit coupling, but for the values that name the coupling", "program": "dft", "known_error": ""}, "notes": ["Coordinates of k are in the reciprocal axes of the conventional cell."], "values": {"band_gap_eV": 3.81, "gap_type": "indirect", "valence_top_at": "zone-boundary point k = (0.5, −0.5, 0)", "conduction_bottom_at": "Γ", "least_direct_gap_eV": 3.89, "least_direct_gap_at": "zone-boundary point k = (0.5, 0, 0)", "band_gap_with_spin_orbit_eV": 3.81}, "structure": {"cell": {"a": 7.211, "b": 8.069, "c": 10.235, "alpha": 91.41, "beta": 101.76, "gamma": 95.85}, "sites": [["C", "2i", 0.0662, 0.2772, 0.3645], ["C", "2i", 0.1718, 0.1089, 0.739], ["C", "2i", 0.19, 0.456, 0.1612], ["C", "2i", 0.1894, 0.5308, 0.2853], ["C", "2i", 0.2152, 0.2653, 0.7872], ["C", "2i", 0.2406, 0.7028, 0.3091], ["C", "2i", 0.2452, 0.5542, 0.0625], ["C", "2i", 0.2523, 0.479, 0.933], ["C", "2i", 0.2863, 0.423, 0.7289], ["C", "2i", 0.2918, 0.8002, 0.2079], ["C", "2i", 0.2957, 0.7256, 0.0846], ["C", "2i", 0.3953, 0.0643, 0.1398], ["C", "2i", 0.4072, 0.7739, 0.5266], ["H", "2i", 0.0232, 0.2387, 0.456], ["H", "2i", 0.059, 0.7342, 0.7173], ["H", "2i", 0.1163, 0.0131, 0.7973], ["H", "2i", 0.1471, 0.3245, 0.1401], ["H", "2i", 0.1727, 0.2001, 0.3411], ["H", "2i", 0.1859, 0.0761, 0.6386], ["H", "2i", 0.1878, 0.4541, 0.6387], ["H", "2i", 0.2831, 0.0597, 0.0497], ["H", "2i", 0.3372, 0.7961, 0.005], ["H", "2i", 0.3813, 0.8262, 0.6193], ["H", "2i", 0.4246, 0.4144, 0.7021], ["H", "2i", 0.4276, 0.1918, 0.1811], ["H", "2i", 0.4434, 0.6461, 0.5407], ["H", "2i", 0.4758, 0.1493, 0.5034], ["H", "2i", 0.4758, 0.9784, 0.884], ["O", "2i", 0.1421, 0.4483, 0.3894], ["O", "2i", 0.1968, 0.3101, 0.9152], ["O", "2i", 0.2343, 0.7764, 0.4291], ["O", "2i", 0.335, 0.9651, 0.2398], ["N", "2i", 0.3041, 0.5518, 0.835]], "relaxed_in": "r²SCAN+rVV10", "starting_structure": "a measured one from the Crystallography Open Database"}, "ground_state": {"method": "r²SCAN+rVV10", "program": "dft", "energy_above_hull_meV_per_atom": 271, "band_gap_eV": 2.99, "magnetic_order": "none"}, "notes_on_the_results": {"notes": ["Spin–orbit coupling doesn't change the gap in r²SCAN on this structure, and so is taken not to change HSE06's.", "The remaining notes are on the crystal's structure and ground state.", "Its volume ends 6% smaller than in the measured structure from which it began. The calculation leaves out thermal and zero-point expansion."]}, "run_times": {"this_property": ["HSE06 single point with band energies (66 atoms, 18 k-points, bands at 7 k-points): 37 s on 32 vCPUs (Intel Xeon).", "r²SCAN single point, 2 runs (66 atoms): 6 s (18 k-points) and 34 s (75 k-points) on 16 vCPUs (Intel Xeon).", "r²SCAN single point with band energies, 2 runs (66 atoms, 18 k-points): 11 s (bands at 60 k-points) and 14 s (bands at 81 k-points) on 16 vCPUs (AMD EPYC).", "r²SCAN+SOC single point with band energies (66 atoms, 18 k-points, with a search for the band edges over many further k-points): 17 s on 16 vCPUs (AMD EPYC).", "Together these used 42 vCPU-minutes.", "Of these, the runs added for a study of the band edges with spin–orbit coupling (methods run: r²SCAN, r²SCAN+SOC) used 22 vCPU-minutes.", "A calculation may also rest on runs that weren't added for it."]}}